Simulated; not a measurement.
{"formula": "Sc11Zn4In9", "space_group": "Cmmm", "property": "orbital make-up of the electronic states", "method": {"name": "r²SCAN, with Löwdin's projections of the states", "program": "our DFT code", "known_error": "In our tests on 61 crystals, our DFT code and VASP agreed within 0.05 eV on a centre and 1 point on a share nine times in ten, but another choice of orbitals often changes a share by 10 to 60% of itself, and typically moves a centre by 0.1 eV, or by 0.3 for an early metal's d and 0.7 for a metal's p."}, "notes": ["Our DFT code projects the states on free atoms' orbitals, made orthogonal by Löwdin's method, and our own script averages over energy, so counts and shares are approximate.", "A shell's centre is the mean energy of the middle 80% of its filled states, over all its element's atoms, and its marks are the means around their 10% and 90% points. Its count includes its share of the bonds, so a formally empty shell has one too.", "In our tests against measurement (in arXiv:1505.05245 and arXiv:2007.11150), r²SCAN put the d states of Zn and Cd 1.6 to 3.2 eV too high.", "Energies are from the Fermi level, and states are counted down to −17 eV. A shell may have gaps between its marks, so its centre is a mean and needn't be a level. Weight in a distant band can pull a mark far out, and the centre too.", "Densities of states are of both spins, and are converged to about 5%, except beside narrow peaks and in dips. Those at the Fermi level are averaged over about 0.1 eV, so beside a steep edge they take in its tail.", "The rest of the states lies in shells that aren't named, such as most elements' outer s, or in no orbital, as between the atoms. Most metals' empty p shells aren't projected on, so their neighbours' counts and shares take in part of that weight.", "The d shell of Sc is wide enough to take in part of the neighbours' states, so its weight in the filled states and at the Fermi level can be too high.", "These states are calculated without spin–orbit coupling, which would split In 5p."], "caution": "The crystal's structure or ground state is in some doubt; see the notes after the results.", "values": {"filled_shells": {"Sc 3d": {"electrons_per_atom": 2.0, "centre_eV": -1.57, "lower_mark_eV": -5.0, "upper_mark_eV": -0.2}, "Zn 3d": {"electrons_per_atom": 9.9, "centre_eV": -7.55, "lower_mark_eV": -7.7, "upper_mark_eV": -7.4}, "In 5s": {"electrons_per_atom": 1.2, "centre_eV": -6.07, "lower_mark_eV": -8.2, "upper_mark_eV": -2.9}, "In 5p": {"electrons_per_atom": 2.6, "centre_eV": -2.68, "lower_mark_eV": -6.2, "upper_mark_eV": -0.8}}, "states_at_the_fermi_level_per_eV_per_atom": 0.51, "mean_states_per_eV_per_atom_in_ranges_from_the_fermi_level": {"−1.5 to 0 eV": 0.57, "−0.3 to 0 eV": 0.6, "0 to 0.3 eV": 0.53, "0 to 1.5 eV": 0.84}, "shares_at_the_fermi_level_percent": {"Sc 3d": 74, "In 5p": 14, "In 5s": 1, "Zn 3d": 1, "the rest": 10}, "states_at_the_fermi_level_per_eV_per_atom_of_its_element": {"Sc 3d": 0.83, "Zn 3d": 0.015, "In 5s": 0.014, "In 5p": 0.18}}, "structure": {"cell": {"a": 14.028, "b": 21.179, "c": 3.392}, "sites": [["Sc", "2a", 0, 0, 0], ["Sc", "4g", 0.3076, 0, 0], ["Sc", "4i", 0, 0.16, 0], ["Sc", "4i", 0, 0.3732, 0], ["Sc", "8p", 0.2341, 0.1756, 0], ["Zn", "8q", 0.154, 0.3983, 0.5], ["In", "2c", 0.5, 0, 0.5], ["In", "8q", 0.1063, 0.2651, 0.5], ["In", "8q", 0.144, 0.0734, 0.5]], "relaxed_in": "r²SCAN", "starting_structure": "a calculated one from the Alexandria database"}, "ground_state": {"method": "r²SCAN", "program": "our DFT code", "energy_above_hull_meV_per_atom": 25, "magnetic_order": "antiferromagnetic", "kind_of_order_is_decided_in_this_method": false}, "notes_on_the_results": {"notes": ["Within 1.5 eV of the Fermi level the density of states, per eV and atom and averaged over about 0.1 eV, is highest (1.23) at the upper end of that range. Within 1.5 eV of the Fermi level it is lowest (0.47) at −0.75 eV.", "The remaining notes are on the crystal's structure and ground state.", "The magnetic order is undecided, since the lowest states are too close to rank with confidence. DFT often gives a metal weak moments that the real one lacks, so this one's may not be real."]}, "run_times": {"this_property": ["Our DFT code, r²SCAN single point with density of states (48 atoms, 99 k-points, 342-point k-mesh for the density of states, spin-polarised): 23 min on 16 vCPUs (Intel Xeon)."]}}